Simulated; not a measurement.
{"formula": "CaYCuSe3", "space_group": "Cmcm", "property": "Bader charges", "method": {"name": "r²SCAN, with Bader's analysis of the density", "program": "our DFT code", "known_error": "In our tests on over 100 crystals, our DFT code's and VASP's mean charges of an element differed by 0.01 e in the median, and by about 0.3 e at most, in perchlorates, where our DFT code's match a calculation with all the electrons."}, "notes": ["A Bader charge is not an oxidation state: in a salt it's usually smaller, and in an alloy it also counts how the atoms share the space.", "Our own script averages the atoms' charges, and gives any maximum of the density on a bond between two like atoms of a non-metal or metalloid to those atoms.", "The remaining notes are on the crystal's structure and ground state.", "r²SCAN puts Cu's and Ag's filled d levels too high, so such a compound's gap is typically 0.6 to 1.1 eV too narrow, and can close."], "structure": {"cell": {"a": 3.994, "b": 13.166, "c": 10.63}, "sites": [["Ca", "4c", 0, 0.2432, 0.25], ["Y", "4a", 0, 0, 0], ["Cu", "4c", 0, 0.5245, 0.25], ["Se", "4c", 0, 0.9126, 0.25], ["Se", "8f", 0, 0.3579, 0.5735]], "relaxed_in": "r²SCAN", "starting_structure": "a calculated one, made by putting other elements into a structure from the Materials Project or the Crystallography Open Database and relaxing it with the learned potential PET-OMat"}, "values": {"mean_charges_e": {"Ca": 1.53, "Y": 1.94, "Cu": 0.27, "Se": -1.25}, "mean_basin_volumes_Å3": {"Ca": 14.5, "Y": 14.8, "Cu": 14.4, "Se": 32.0}}, "ground_state": {"method": "r²SCAN", "program": "our DFT code", "energy_above_hull_meV_per_atom": 0, "magnetic_order": "none"}, "run_times": {"this_property": ["Our DFT code, r²SCAN single point with Bader charges (12 atoms, 180 k-points): 32 s on 4 vCPUs (AMD EPYC)."]}}